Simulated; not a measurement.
{"formula": "Y2Ni3GaGe4", "space_group": "P-4m2", "property": "plasma frequency and Fermi velocity", "method": {"name": "r²SCAN", "program": "The DFT code and BoltzTraP2 26.3.1", "known_error": "In our tests on 28 metals, its plasma frequencies missed the measured ones by 13% in the median and were mostly too high, most of all in the magnets Fe and FeSn, at 1.7 and 2.6 times the measured."}, "notes": ["BoltzTraP2 interpolated the bands from 315 irreducible k-points. The sums over the Fermi surface are at 300 K, without spin–orbit coupling. The plasma frequency is Drude's, unscreened. All electrons are taken to have one mean free path λ, which isn't calculated. Correlations that make electrons heavier are left out."], "values": {"plasma_frequency_eV": 4.47, "rms_fermi_velocity_1e5_m_per_s": 5.92, "resistivity_times_mean_free_path_1e-16_ohm_m2": 15.5, "lowest_plasma_frequency_eV": 3.0, "highest_plasma_frequency_eV": 5.05, "resistivity_times_mean_free_path_along_best_axis_1e-16_ohm_m2": 12.5, "resistivity_times_mean_free_path_along_worst_axis_1e-16_ohm_m2": 30.6}, "structure": {"cell": {"a": 4.016, "c": 10.121}, "sites": [["Y", "2g", 0, 0.5, 0.2597], ["Ni", "1a", 0, 0, 0], ["Ni", "2g", 0, 0.5, 0.624], ["Ga", "1b", 0.5, 0.5, 0], ["Ge", "1c", 0.5, 0.5, 0.5], ["Ge", "1d", 0, 0, 0.5], ["Ge", "2g", 0, 0.5, 0.8523]], "relaxed_in": "r²SCAN", "starting_structure": "a calculated one from the Alexandria database"}, "ground_state": {"method": "r²SCAN", "program": "dft", "energy_above_hull_meV_per_atom": 29, "magnetic_order": "none"}, "notes_on_the_results": {"notes": ["The plasma frequency is 5.05 eV in the ab plane and 3.00 along c, with a root mean square of 4.47. On their own k-mesh, these sums have 0.36 states per eV and atom at the Fermi level.", "The resistivity times λ is 12.5 × 10⁻¹⁶ Ω m² in the ab plane and 30.6 along c, with a harmonic mean of 15.5."]}, "run_times": {"this_property": ["r²SCAN single point with band energies (10 atoms, 294 k-points, bands at 56 k-points): 26 s on 4 vCPUs (AMD EPYC).", "r²SCAN single point with band energies, 4 runs (10 atoms, 294 k-points): from 12 s (bands at 135 k-points) to 27 s (bands at 315 k-points) on 16 vCPUs (AMD EPYC), summing to 87 s.", "BoltzTraP2, band interpolation and Boltzmann transport, 3 runs (10 atoms, 5 bands): from 4 s (56 irreducible k-points) to 6 s (315 irreducible k-points) on 4 vCPUs (AMD EPYC), summing to 14 s.", "Together these used 26 vCPU-minutes."]}}